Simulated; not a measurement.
{"formula": "Pu", "space_group": "Fm-3m", "property": "relaxed structure and formation energy", "method": {"name": "r²SCAN", "program": "dft", "known_error": "On elements in our tests, it missed measured volumes by 1.5% on average."}, "notes": ["A learned potential took the relaxation's first steps, and DFT finished it. No distortion of lower symmetry was looked for, except any that an order of spins or orbitals brings, so the crystal may be unstable against one.", "The values with spin–orbit coupling rest on a further run, with no atom moved and the spins started along c. All the others leave it out.", "The hull is built from a list of measured and predicted phases of these elements, in the same method. Most of those were relaxed by a learned potential and then loosely by DFT, which in a few left the potential's cell as it was.", "In our tests the cohesive energies of Th to Cm missed by up to 1 eV per atom.", "The density takes Pu's mass number as 244.", "The states at the Fermi level are averaged over about 0.1 eV.", "A real form can lie above another if it is made at high pressure or temperature. DFT can also misrank two forms, as r²SCAN puts rutile above anatase, and hcp Co above bcc.", "A partly filled 5f shell has several states in r²SCAN, and a calculation can end in one that is up to 0.1 eV per atom above the lowest, with another gap and another ranking of the magnetic orders. In our tests, r²SCAN's volumes for metals with moments on plutonium ran from 6% too small to 10% too large.", "The moments on plutonium are the spins alone, without the orbital moment, which opposes the spin and is usually as large or larger. The real moments on plutonium, and their order, may be quite different, and in many such metals they vanish. With five 5f electrons plutonium's real moment is about 1 μB at most, and with six it is zero, so a larger spin here doesn't mean a larger real moment.", "Plutonium has no stable isotope, so this crystal is radioactive.", "DFT can miss strong correlation in the 5f bands of plutonium, so the real states at the Fermi level may be quite different.", "r²SCAN can give a metal moments that are too large, or that the real one lacks, and can choose the wrong order."], "caution": "Some of these results are doubtful; see the notes after them.", "structure": {"cell": {"a": 4.566}, "sites": [["Pu", "4a", 0, 0, 0]], "relaxed_in": "r²SCAN", "before_relaxation": {"source": "a measured one from the Crystallography Open Database", "space_group": "Fm-3m", "cell": {"a": 4.637}, "sites": [["Pu", "4a", 0, 0, 0]]}}, "values": {"formation_energy_eV_per_atom": 0.0, "energy_above_hull_meV_per_atom": 25, "cohesive_energy_eV_per_atom": 3.24, "band_gap_eV": 0.0, "states_at_fermi_level_per_eV_per_atom": 2.32, "unenhanced_sommerfeld_coefficient_mJ_per_K2_per_mol_of_atoms": 5.46, "density_g_per_cm3": 17.02, "volume_Å3_per_atom": 23.81, "magnetic_order": "antiferromagnetic", "kind_of_order_is_decided_in_this_method": true, "net_moment_μB_per_formula_unit": 0.0, "formation_energy_with_spin_orbit_eV_per_atom": -0.003, "band_gap_with_spin_orbit_eV": 0.0, "states_at_fermi_level_with_spin_orbit_per_eV_per_atom": 2.8, "dimensions_of_bonding": 3, "is_polar": false, "nearest_neighbours_Å": {"Pu–Pu": 3.23}, "neighbours": {"Pu": "12 Pu at 3.23 Å [cuboctahedron]"}}, "measured": ["Measured at 593 K: a = 4.637 Å (Wyckoff, Crystal Structures, volume 1, 1963; COD 9008481). That crystal was hot, and may have another form when cold. The relaxed one has no thermal expansion. The relaxed volume is 4.5% smaller.", "Measured: Sommerfeld coefficient 53 mJ/(K²·mol of atoms) (δ).", "Measured: Sommerfeld coefficient 53 mJ/(K²·mol of atoms) (δ, extrapolated to pure Pu from Al-stabilized delta alloys).", "Measured: band gap 0 eV (δ (fcc), a metal, no gap).", "Measured on Pu (P21/m): cohesive energy 83 kcal/mol (enthalpy of sublimation).", "Measured on Pu (P21/m): cohesive energy 345 kJ/mol, or 3.58 eV per atom (standard enthalpy of atomization).", "Measured: density 16 g/cm³ (delta, fcc, 298 K, high-temperature phase, value listed for 25 C, 1945 value).", "Measured: density 15.92 g/cm³ (δ, high-temperature phase).", "Measured: density 15.92 g/cm³ (δ, fcc).", "Measured: volume 24.89 Å³/atom (diffraction)."], "notes_on_the_results": {"notes": ["The formation energy is relative to distorted δ-Pu (not its usual form, antiferromagnetic in r²SCAN, unlike the real metal).", "The crystal lies 25 meV per atom above another structure of this formula, one from the Materials Project in space group C2/m. That structure has a formation energy of −0.025 eV per atom and 25.2 Å³ per atom, and is listed with 2 atoms in its primitive cell. On its own mesh of k-points, that structure's gap is zero in r²SCAN.", "In its magnetic order, a distortion strains the crystal by up to 2.1%, which is averaged out in the structure that is given.", "Spin–orbit coupling's change in the states at the Fermi level is so large that it may come from a sharp peak in the density of states, and is then unreliable."]}, "run_times": {"relaxation_and_ground_state": ["The learned potential PET-OMat, first guess at the structure, which DFT may not use (1 atom): 9 s on 4 vCPUs (AMD EPYC).", "r²SCAN single point, 14 runs (spin-polarised): from 4 s (1 atom, 7×7×7 k-mesh) to 43 s (4 atoms, 864 k-points, light settings) on 4 vCPUs (Intel Xeon), summing to 4.9 min.", "r²SCAN relaxation, 8 runs (spin-polarised): from 17 s (1 atom, 14×14×14 k-mesh, 2 steps) to 4.1 min (2 atoms, 1,372 k-points, 10 steps) on 4 vCPUs (Intel Xeon), summing to 16 min.", "r²SCAN relaxation, 4 runs (spin-polarised): from 43 s (2 atoms, 4,000 k-points, 4 steps) to 3.4 min (4 atoms, 2,000 k-points, 8 steps) on 16 vCPUs (Intel Xeon), summing to 6.3 min.", "r²SCAN single point with band energies (2 atoms, 4,400 k-points, bands at 366 k-points, spin-polarised): 54 s on 4 vCPUs (Intel Xeon).", "r²SCAN single point with density of states (2 atoms, 2,916 k-points, spin-polarised): 39 s on 4 vCPUs (Intel Xeon).", "r²SCAN+SOC single point with density of states (2 atoms, 2,916 k-points): 1.8 min on 16 vCPUs (Intel Xeon).", "Together these used 3.6 vCPU-hours."]}}